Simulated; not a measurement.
{"formula": "CaHfPt2", "space_group": "P4/mmm", "property": "surface energy and work function", "of": {"face": "(1 0 0)", "termination": "half a plane of Pt, with CaHf at 1.67 Å beneath it as cut"}, "method": {"name": "r²SCAN on a slab", "program": "dft", "known_error": "In our r²SCAN tests, work functions were 0.2 eV too low on average and up to 0.7 (37 faces of 16 crystals), and five elements' mean surface energies within 21% of measurement; compounds' are untested."}, "notes": ["The surface stress is rough: in our test on one face of a metal, it went from 0.8 to 1.9 N/m with the mesh and the thickness.", "The cut leaves half of one plane on each side, and a face that ends in a whole plane can have very different values.", "The slab is bare and stoichiometric. A learned potential (PET-OMat) chose its cut and starting positions, from which r²SCAN relaxed it. A reconstruction may have been missed, and no other thickness was tried.", "The values leave out spin–orbit coupling."], "values": {"surface_energy_J_per_m2": 1.44, "work_function_eV": 4.16, "tensile_surface_stress_averaged_over_directions_N_per_m": 0.8, "outer_atoms_move_out_from_slab_middle_A": {"Pt": -0.28}}, "structure": {"cell": {"a": 3.339, "c": 7.18}, "sites": [["Ca", "1a", 0, 0, 0], ["Hf", "1b", 0, 0, 0.5], ["Pt", "2h", 0.5, 0.5, 0.2939]], "relaxed_in": "r²SCAN", "starting_structure": "a calculated one from the Open Quantum Materials Database", "slab": {"atoms": 40, "thickness_A": 16.7, "surface_cell": {"a": 6.68, "b": 7.18, "gamma": 90.0}}}, "ground_state": {"method": "r²SCAN", "program": "dft", "energy_above_hull_meV_per_atom": 11, "magnetic_order": "none"}, "notes_on_the_results": {"notes": ["The cut breaks 20.9 Pt–Pt (2.96 to 3.34 Å), 16.7 Ca–Pt (3.17 Å), 16.7 Hf–Pt (2.79 Å), 4.2 Ca–Ca (3.34 Å) and 4.2 Hf–Hf (3.34 Å) bonds per nm², for the two new faces together."]}, "run_times": {"this_property": ["The learned potential PET-OMat, first guess at the structure, which DFT may not use (4 atoms): 5 s on 4 vCPUs (AMD EPYC).", "The learned potential PET-OMat, screening and relaxations of candidate slabs, 3 runs (at most 112 atoms): from 26 s (1 face) to 87 s (14 faces) on 16 vCPUs, summing to 2.5 min.", "r²SCAN relaxation in a fixed cell, 3 runs (cell with vacuum): from 25 s (16 atoms, 64 k-points, 4 steps) to 62 s (40 atoms, 36 k-points, 4 steps) on 16 vCPUs, summing to 2.1 min.", "r²SCAN single point, 4 runs: from 19 s (16 atoms, 144 k-points, cell with vacuum) to 78 s (40 atoms, 72 k-points, cell with vacuum) on 16 vCPUs (AMD EPYC), summing to 2.6 min.", "r²SCAN single point, 2 runs: 53 s (8 atoms, 1,440 k-points) and 73 s (4 atoms, 2,754 k-points) on 4 vCPUs (Intel Xeon).", "Together these used 2.1 vCPU-hours.", "These runs were for 3 cuts of its faces together."]}}